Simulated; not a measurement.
{"material": "amorphous La₅₂Hf₄₈ oxide", "family": "amorphous high-κ oxides", "design": {"base": "Hf", "second": "La", "second_percent": 52, "third": null, "third_percent": 0, "fourth": null, "fourth_percent": 0, "nitrogen": 0}, "nominal_atomic_percent": {"Hf": 17.52, "La": 18.98, "O": 63.5}, "method": "One cell of this glass, which learned potentials quenched from the melt and DFT then relaxed. One cell's values scatter about the glass's. Springs kept the hot anions from pairing. So fast a quench leaves more disorder than a real glass has, and the composition may really crystallise or unmix. VASP then calculated the cells in r²SCAN+rVV10 at one k-point, without spin. A cell counts as relaxed if no force is over 0.15 eV/Å. A learned potential proposes how the ions follow a strain or a field, and directions in which it slides are pinned. That can leave one cell's modulus a fifth too high. The moduli are Voigt's averages, an upper bound. Neighbours are counted within 1.32 times the cation's usual distance to its three nearest anions, and their means are over the cations. The mean bond length averages each kind of bond's median. The formation energy is from the elements' crystals and molecules, whose runs had their own cutoff and k-meshes, with no correction. The electrons' responses are plain r²SCAN's. The spectrum is of independent electrons on a finer mesh, with the empty bands raised by HSE06's shift. Tauc's line is fitted where α is 30,000 to 200,000 per cm, and no gap is given where it ends well below the cells' lowest transitions. The index is at 633 nm, from ε∞ in a finite field, with that spectrum's dispersion.", "check_against_measurements": {"summary": "Against measurements on dense films and bulk glasses of oxides and oxynitrides, this method's mean error, and its root-mean-square error in a change, were: density 1% low and 5% (45 cases); Young's modulus 18% low and 21% (29 cases); index 1% high and 3% (34 cases); dielectric constant κ 3% low and 37% (76 cases); Tauc gap 13% low and 23% (31 cases, and 1 with no value). Over amorphous materials of all sorts, they were 1% high and 2% for 50 bond lengths, and 1% high and 13% for 53 coordination numbers. No formation energy or thermal conductivity was compared.", "properties": {"density": {"bar": "met", "least_change_taken_as_resolved": "12%"}, "Young's modulus": {"bar": "missed, with an error in a change of 21% (23% among films), against a bar of 11% and 64% for predicting no change", "least_change_taken_as_resolved": "26%"}, "refractive index": {"bar": "missed, with an error in a change of 4.1% among films, against a bar of 3.5% and 19% for predicting no change", "least_change_taken_as_resolved": "7%"}, "dielectric constant κ": {"bar": "missed, with an error in a change of 37% (45% among films), against a bar of 15% and 90% for predicting no change", "least_change_taken_as_resolved": "57%"}, "Tauc gap": {"bar": "missed, with an error in a change of 23%, against a bar of 9% and 39% for predicting no change", "least_change_taken_as_resolved": "26%"}, "mean bond length": {"bar": "missed, with an error in a change of 2.7% among films, against a bar of 2% and 22% for predicting no change", "least_change_taken_as_resolved": "4%"}, "mean coordination number": {"bar": "missed, with an error in a change of 13% (15% among films), against a bar of 10% and 69% for predicting no change", "least_change_taken_as_resolved": "17%"}}}, "known_limit": "In the comparison with measurements, five of nine films with much La or Zr had a calculated κ of 1.6 to 1.8 times the measured one, though two of LaLuO₃ had a third too little. So a rise in κ that comes from adding either may not be real.", "atoms_in_the_cell": {"Hf": 17, "La": 18, "O": 61}, "density_g_per_cm3": 7.521, "youngs_modulus_gpa": 104.193, "mean_coordination": 6.4, "mean_bond_length_angstrom": 2.299, "formation_energy_ev_per_atom": -3.751, "bulk_modulus_gpa": 90.386, "shear_modulus_gpa": 39.833, "failures": [], "structure_from_the_learned_potential": {"cubic_cell_side_angstrom": 11.335, "positions_angstrom": {"Hf": [[7.16, 6.336, 0.371], [6.346, 1.949, 5.647], [10.498, 4.236, 6.622], [2.819, 7.779, 0.96], [8.666, 8.53, 9.514], [4.537, 10.48, 3.289], [3.514, 1.254, 10.983], [10.776, 8.77, 4.463], [8.354, 9.239, 2.497], [1.592, 4.6, 9.949], [9.809, 4.922, 9.471], [6.836, 1.01, 2.198], [0.234, 7.254, 7.837], [9.125, 11.226, 0.08], [0.656, 3.369, 1.637], [1.096, 10.778, 1.934], [8.923, 3.344, 0.599]], "La": [[9.204, 1.237, 8.224], [2.864, 1.797, 3.959], [9.992, 1.119, 3.948], [1.704, 5.689, 4.15], [4.132, 4.534, 1.144], [2.679, 8.901, 5.947], [4.062, 4.537, 6.537], [5.235, 7.169, 3.568], [6.99, 9.489, 5.978], [4.535, 0.049, 7.885], [6.022, 3.693, 9.384], [7.785, 4.408, 3.43], [10.661, 6.806, 0.943], [1.02, 10.237, 9.823], [7.664, 6.028, 6.706], [5.723, 9.7, 0.138], [1.398, 1.753, 7.423], [4.404, 7.216, 9.001]], "O": [[8.006, 4.385, 10.423], [0.856, 1.465, 2.561], [4.891, 0.101, 10.158], [9.002, 9.194, 0.507], [8.686, 5.354, 1.439], [11.262, 10.478, 3.615], [1.247, 7.945, 4.147], [2.429, 3.663, 2.704], [9.018, 6.675, 10.469], [4.782, 9.243, 4.81], [8.579, 10.566, 9.552], [4.801, 0.903, 2.063], [10.776, 4.189, 11.264], [8.858, 9.739, 4.517], [7.655, 1.844, 4.014], [11.22, 8.616, 6.396], [7.383, 0.584, 6.722], [11.153, 11.118, 0.333], [9.225, 4.796, 5.235], [2.597, 11.216, 6.593], [5.501, 5.617, 10.79], [2.519, 11.138, 0.571], [3.116, 4.595, 8.736], [10.71, 8.603, 9.202], [2.594, 0.963, 9.268], [1.101, 8.741, 1.136], [7.075, 7.329, 4.977], [3.665, 6.48, 5.319], [4.854, 9.144, 7.612], [6.752, 7.986, 10.299], [9.21, 1.808, 10.639], [6.57, 10.324, 2.9], [10.67, 2.254, 6.121], [3.289, 6.445, 2.398], [3.709, 8.581, 10.709], [9.804, 7.846, 2.925], [2.37, 3.152, 5.671], [5.261, 2.405, 7.359], [6.074, 5.455, 2.106], [6.121, 3.951, 5.174], [10.008, 2.905, 2.285], [8.885, 3.7, 7.958], [4.253, 8.945, 1.995], [0.267, 6.108, 9.671], [5.009, 0.786, 4.802], [8.874, 0.014, 2.183], [7.98, 8.239, 7.679], [4.713, 2.846, 10.998], [9.804, 6.045, 7.773], [2.584, 10.805, 3.435], [0.33, 5.229, 2.297], [0.144, 3.722, 8.591], [7.002, 7.906, 1.73], [7.228, 2.877, 1.552], [0.62, 5.646, 6.387], [1.958, 3.098, 0.02], [2.142, 7.849, 8.036], [11.232, 0.326, 8.476], [5.758, 5.512, 7.907], [2.497, 6.019, 11.213], [7.114, 0.258, 0.396]]}}, "structure_relaxed_by_dft": {"cubic_cell_side_angstrom": 11.286, "positions_angstrom": {"Hf": [[7.113, 6.266, 0.352], [6.257, 2.004, 5.532], [10.585, 4.21, 6.585], [2.833, 7.738, 0.979], [8.625, 8.481, 9.47], [4.498, 10.497, 3.2], [3.652, 1.124, 11.066], [10.68, 8.721, 4.477], [8.318, 9.205, 2.457], [1.586, 4.587, 9.981], [9.762, 4.883, 9.408], [6.831, 1.003, 2.137], [0.251, 7.264, 7.824], [9.108, 11.185, 11.282], [0.673, 3.313, 1.681], [1.047, 10.69, 1.945], [8.898, 3.321, 0.576]], "La": [[9.18, 1.212, 8.111], [2.554, 1.676, 4.266], [9.911, 1.087, 3.981], [1.688, 5.68, 4.141], [4.097, 4.464, 1.213], [2.677, 8.932, 5.862], [3.967, 4.561, 6.526], [5.243, 7.166, 3.557], [6.969, 9.405, 5.989], [4.568, 0.084, 7.866], [5.921, 3.689, 9.34], [7.84, 4.409, 3.409], [10.628, 6.77, 0.901], [1.134, 10.109, 9.832], [7.661, 5.904, 6.652], [5.772, 9.632, 0.167], [1.424, 1.785, 7.636], [4.435, 7.257, 8.945]], "O": [[7.941, 4.365, 10.356], [0.79, 1.404, 2.584], [5.001, 0.08, 10.095], [8.883, 9.155, 0.442], [8.671, 5.316, 1.405], [11.217, 10.424, 3.666], [1.229, 7.948, 4.163], [2.402, 3.562, 2.821], [8.969, 6.63, 10.407], [4.808, 9.314, 4.769], [8.504, 10.518, 9.432], [4.801, 0.728, 1.703], [10.745, 4.168, 11.202], [8.806, 9.752, 4.478], [7.628, 1.866, 3.98], [11.088, 8.623, 6.409], [7.186, 0.594, 6.665], [11.095, 11.007, 0.351], [9.334, 4.769, 5.177], [2.644, 0.107, 6.421], [5.423, 5.57, 10.76], [2.484, 11.007, 0.599], [3.086, 4.496, 8.726], [10.655, 8.557, 9.22], [2.662, 0.795, 9.318], [1.089, 8.65, 1.133], [7.115, 7.267, 4.926], [3.646, 6.556, 5.351], [4.881, 9.13, 7.546], [6.693, 7.899, 10.236], [9.192, 1.816, 10.526], [6.542, 10.276, 2.815], [10.63, 2.166, 6.138], [3.293, 6.391, 2.427], [3.684, 8.567, 10.668], [9.765, 7.824, 2.886], [2.086, 3.302, 5.782], [5.087, 2.411, 7.211], [6.056, 5.417, 2.115], [6.184, 4.019, 5.207], [9.945, 2.894, 2.282], [8.873, 3.675, 7.874], [4.254, 8.882, 1.991], [0.271, 6.091, 9.634], [4.934, 1.019, 4.428], [8.84, 0.029, 2.126], [7.933, 8.112, 7.647], [4.662, 2.833, 10.951], [9.811, 5.991, 7.708], [2.551, 10.698, 3.446], [0.353, 5.202, 2.281], [0.154, 3.717, 8.565], [6.984, 7.844, 1.713], [7.183, 2.874, 1.511], [0.696, 5.722, 6.406], [1.947, 3.073, 0.077], [2.105, 8.036, 8.059], [11.206, 0.308, 8.522], [5.71, 5.494, 7.863], [2.475, 5.989, 11.205], [7.131, 0.288, 0.337]]}}, "run_times": ["melt and quench on the learned potential PET-MAD-S 1.6 (with VASP's single points, to correct its pressure), 6 runs (96 to 104 atoms): 7,122 to 15,261 s each on 4 vCPUs (AMD EPYC, Intel Xeon).", "r²SCAN+rVV10 relaxation in VASP, 6 runs (96 to 104 atoms): 657 to 3,666 s each on 16 vCPUs (AMD EPYC, Intel Xeon).", "r²SCAN response to a field in VASP, 4 runs (96 to 104 atoms): 2,564 to 5,203 s each on 16 vCPUs (AMD EPYC, Intel Xeon).", "r²SCAN+rVV10 force constants in VASP, 4 runs (96 to 104 atoms): 1,064 to 1,668 s each on 16 vCPUs (AMD EPYC, Intel Xeon).", "r²SCAN+rVV10 elastic constants in VASP, 6 runs (96 to 104 atoms): 2,141 to 5,741 s each on 16 vCPUs (AMD EPYC, Intel Xeon).", "HSE06 levels in VASP, 4 runs (96 to 104 atoms): 401 to 686 s each on 16 vCPUs (AMD EPYC).", "r²SCAN optical spectrum in VASP, 4 runs (96 to 104 atoms): 920 to 1,694 s each on 16 vCPUs (AMD EPYC, Intel Xeon).", "r²SCAN response to a field in VASP (again, by damped steps, as the Born charges had missed their sum rule) (104 atoms): 2,296 s on 16 vCPUs (Intel Xeon)."]}